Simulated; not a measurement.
{"formula": "Rb2PuTe3", "space_group": "C2/m", "property": "electric field gradients and quadrupole couplings", "method": {"name": "r²SCAN+rVV10", "program": "dft", "known_error": "In our tests on 74 crystals, none a known magnet or with a U, 83 quadrupole couplings lay typically 10% from the measured ones, but small ones can be far off, and in four salts with nearly degenerate d orbitals Fe's Mössbauer splittings were mostly 1.6 to 3 times too large."}, "notes": ["The gradients are for atoms at rest. Vzz is the tensor's principal value of largest size. A coupling is the size of eQVzz/h, for the isotope's tabulated quadrupole moment Q (Stone, IAEA, INDC(NDS)-0833, 2021). A site's number counts its element's sites in the structure's order.", "Spin–orbit coupling is left out, which can move the gradients at and beside Pu and Te. In our tests it moved some heavy elements' by next to nothing, and Bi's in Bi₂Se₃ by over half.", "The gradients are those of the magnetic state, whose order, uneven filling of the orbitals or slight distortion can give a site a gradient or an asymmetry that the structure's symmetry forbids. Where it makes a site's atoms differ, the largest is given. An NQR line leaves out the hyperfine field of that order, which would split it.", "The remaining notes are on the crystal's structure and ground state.", "A partly filled 5f shell has several states in r²SCAN, and a calculation can end in one that is up to 0.1 eV per atom above the lowest, with another gap and another ranking of the magnetic orders.", "The ground state's band edges weren't searched for again with spin–orbit coupling, so its gap with that may be too wide. The ground state's two gaps alone don't show whether spin–orbit coupling has inverted the bands.", "With spin–orbit coupling a gap in r²SCAN+rVV10 is usually too narrow, unless the bands are inverted, so it needn't be nearer the real one than the gap without.", "r²SCAN+rVV10 can choose the wrong magnetic order, or give one to a crystal that really has none."], "caution": "The crystal's structure or ground state is in some doubt; see the notes after the results.", "structure": {"cell": {"a": 8.146, "b": 14.274, "c": 8.779, "beta": 108.64}, "sites": [["Rb", "2a", 0, 0, 0], ["Rb", "2d", 0, 0.5, 0.5], ["Rb", "4g", 0, 0.3499, 0], ["Pu", "4h", 0, 0.1684, 0.5], ["Te", "4i", 0.193, 0, 0.7002], ["Te", "8j", 0.2409, 0.1885, 0.2916]], "relaxed_in": "r²SCAN+rVV10", "starting_structure": "a guess, made by putting other elements into another crystal's structure, and relaxing or resizing it with learned potentials"}, "values": {"sites": {"Rb1": {"Vzz_1e21_V_per_m2": -5.58, "asymmetry": 0.3, "Vzz_axis": "at 12° to its shortest bond (to Te)", "isotope": "87Rb", "quadrupole_coupling_size_MHz": 18.0, "highest_NQR_line_MHz": 9.14}, "Rb2": {"Vzz_1e21_V_per_m2": 3.36, "asymmetry": 0.34, "Vzz_axis": "at 70° to its shortest bond (to Te)", "isotope": "87Rb", "quadrupole_coupling_size_MHz": 10.8, "highest_NQR_line_MHz": 5.53}, "Rb3": {"Vzz_1e21_V_per_m2": -3.59, "asymmetry": 0.52, "Vzz_axis": "at 41° to its shortest bond (to Te)", "isotope": "87Rb", "quadrupole_coupling_size_MHz": 11.6, "highest_NQR_line_MHz": 6.04}, "Pu": {"Vzz_1e21_V_per_m2": null}, "Te1": {"Vzz_1e21_V_per_m2": -11.1, "asymmetry": 0.11}, "Te2": {"Vzz_1e21_V_per_m2": -6.16, "asymmetry": 0.32}}}, "ground_state": {"method": "r²SCAN+rVV10", "program": "dft", "energy_above_hull_meV_per_atom": 62, "magnetic_order": "antiferromagnetic"}, "notes_on_the_results": {"notes": ["In 10²¹ V/m², Vzz comes out as −9.46 (asymmetry 0.17) at Pu. That isn't given as a value, since the f shell may be partly filled, and this calculation can't be relied on for which of its orbitals are filled.", "The remaining notes are on the crystal's structure and ground state.", "The ground state's moments on plutonium are the spins alone, without the orbital moments that spin–orbit coupling brings. The real moments on plutonium, and their order, may be quite different, or they may vanish.", "In r²SCAN+rVV10, a gap as narrow as this crystal's is often half the real one, or less."]}, "run_times": {"this_property": ["r²SCAN+rVV10 single point with electric field gradients (24 atoms, 50 k-points, spin-polarised): 68 s on 16 vCPUs (AMD EPYC)."]}}